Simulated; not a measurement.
{"step": "Mo(N(CH3)2)2* → Mo(N(CH3)2)* + N(CH3)2*", "face": "hexagonal MoSi₂(10-11)", "about": "Part of a network of reactions for the thermal atomic layer deposition of MoSi2 on itself. The slab was cut from the crystal at rev-vdW-DF2's lattice (a = 4.612, c = 6.600 Å), and is 6.8 Å thick, with its lowest 45% of atoms held and Si outermost. In rev-vdW-DF2 it had the lowest surface energy, by only 0.7%, of 24 endings of 6 low-index faces that aren't polar, each in its smallest cell, at chemical potentials midway between those of the film's equilibria with its two neighbouring solids. In rev-vdW-DF2's tests of this slab with Cl, CO and an adatom, a finer k-mesh than the energies' moved an energy of adsorption by up to 0.02 eV (1.5%), a wider cell (where the site was the same) by 0.02 eV (1.3%), and more held layers by 0.03 eV (2.0%), where the percentages are of those energies' mean size. The solid MoSi2 of a cycle's reactions is the usual form, against which this one's static energy is +0.028 eV an atom in rev-vdW-DF2. The film is taken to be this form of the crystal, though it may grow in another, or be amorphous.", "method": "Plane-wave PAW DFT in our DFT code. rev-vdW-DF2 made the structures and vibrations, from starts that learned potentials proposed, and r²SCAN+rVV10, optB88-vdW and RPBE are single points on those structures. optB88-vdW is close kin to rev-vdW-DF2, so their agreement shows little, and RPBE has no dispersion, so it binds large fragments too weakly. A star marks what is adsorbed. Each fragment is alone in its cell on a clean face, where a film that grows is crowded and rough. Energies are electronic, with no zero-point energy unless they say so. The slab is Mo18Si42, with its lowest 27 atoms held, in a cell of 1.07 nm² by 25 Å, with a dipole correction. Its k-mesh is 2×2 shifted for structures and 3×3 for energies, which are extrapolated from a Gaussian smearing of 0.2 eV. Each energy had a search for lower electronic states. rev-vdW-DF2's also tested for a magnet, and the other methods have spin only where it found one. Wavenumbers are with the slab held still, so by the reduced mass the stretch of a bond to one of its atoms is too low, by up to about half where that atom is much the lighter. Reactants and products are each at their lowest found, and apart, from runs that aren't among those timed here. Atoms count as bonded within 1.22 times the sum of their covalent radii plus 0.1 Å, and hollows of different stacking aren't told apart.", "search": "The learned potential PET-MAD began 18 scans and 40 guesses with the bonds half made, and refined the lowest, which it also tried at 24 other places. Another learned potential climbed from 32 copies of the lowest tops. DFT tried 4 of the lowest paths, and a lower one may exist. Moves between sites and conformers are taken to be faster than the step. One calculator jumped between all these structures, which is the likely cause of any warning on its trajectory's energy.", "known_errors": ["Against 15 barriers of small molecules on Ru, Rh, Ir and NiAl, derived from measurements (three are those of functionals that match molecular beams, one of them RPBE), the mean absolute error was 0.41 eV (46% of the mean size) in rev-vdW-DF2, 0.50 (55%) in r²SCAN+rVV10, 0.35 (39%) in optB88-vdW and 0.16 (18%) in RPBE. On average rev-vdW-DF2 put the 7 from the gas 0.56 eV (77%) too low, the 5 splittings on the surface 0.29 eV (31%) too low and the 3 recombinations 0.28 eV (22%) too high. In rev-vdW-DF2, 29 differences between them of over 0.2 eV (0.87 on average) were 58% off, and 86% had the right sign. So rev-vdW-DF2 missed our pass mark (0.2 eV and 25%, with differences under 50% off and 85% right in sign). RPBE met it. Trends between faces are barely tested. No measured case had a halogen, a precursor or a large ligand, or was on Mo or a silicide.", "In all 26 whole reactions that were checked against tabulated enthalpies (of metal halides, carbonyls and RuO₄), all four methods put the way from the gaseous precursor to the film too far uphill, by a mean 1.6 to 1.9 eV a molecule (47% to 57% of the mean size). Their spread doesn't show this error, and how it's shared among the steps is unknown.", "A random 162 steps were searched again on PET-MAD alone, about three times as hard and from another seed. In rev-vdW-DF2 its top was over 0.1 eV lower (about 14% of a typical barrier) in 24, and that much higher in 11. Only 10 of the lower ones were converged saddles that lead to the products, and those were at most 0.5 eV lower.", "As a test of the program alone, VASP made r²SCAN+rVV10 single points on the same structures for 1099 steps of smaller fragments without spin. Its barriers differed from our DFT code's by a mean 0.004 eV (0.6% of their mean size), and by at most 0.03."], "outcome": "On the lowest proposed path DFT couldn't converge this step's saddle, so the barrier is only an estimate, which may be too high or too low. The top is no stationary point: DFT relaxed it with its reacting coordinates held where PET-MAD's path was highest, and with springs on any other bond within the adsorbate that was about to part. ", "reaction_energy_eV": {"rev-vdW-DF2": -0.24, "r²SCAN+rVV10": -0.42, "optB88-vdW": -0.2, "RPBE": -0.55, "range": "0.35 eV, 99% of their mean size (0.22 eV without RPBE)", "signs": "agree"}, "in_rev-vdW-DF2": {"apart": {"Mo(N(CH3)2)2*": "Mo to 2 Mo and 3 Si; N to 1 Si", "Mo(N(CH3)2)*": "Mo to 1 Mo and 3 Si", "N(CH3)2*": "N to 2 Si"}, "at_the_top": {"bonds_to_the_slab_Å": {"Mo1–Si(s)": [2.6, 2.63, 2.69, 2.99], "Mo1–Mo(s)": [2.69, 2.74], "N6–Si(s)": [1.78]}, "own_bonds_Å": {"C2–N6": 1.47, "N6–C7": 1.47, "Mo1–N15": 1.95, "C11–N15": 1.46, "N15–C16": 1.45}, "bader_charge_e": -0.21, "bader_charges_e": {"Mo1": 0.81, "C2": 0.31, "N6": -1.39, "C7": 0.31, "C11": 0.31, "N15": -1.04, "C16": 0.34}, "work_function_eV": {"clean": 5.07, "with_it": 3.71}, "d_band_centre_of_the_bonded_atoms_when_clean_eV": -0.19, "largest_move_of_a_slab_atom_Å": 0.4, "wavenumbers_cm-1": "35i 54 80 82 100 122 134 141 153 201 225 229 249 257 275 289 302 327 360 528 540 915 921 1021 1025 1044 1071 1096 1114 1122 1144 1219 1224 1377 1382 1398 1406 1409 1417 1421 1424 1432 1436 1443 1452 2874 2879 2885 2889 2916 2934 2947 2957 2977 3007 3011 3032", "structure_Å": "Mo1 0.00 0.00 0.66; C2 3.06 -0.17 2.57; H3 2.45 -0.05 3.48; H4 3.16 0.80 2.07; H5 4.06 -0.52 2.86; N6 2.40 -1.14 1.68; C7 2.31 -2.45 2.34; H8 1.71 -3.15 1.74; H9 1.84 -2.33 3.33; H10 3.31 -2.90 2.49; C11 -0.98 1.15 3.11; H12 -0.79 1.99 2.42; H13 -2.07 1.15 3.34; H14 -0.43 1.34 4.05; N15 -0.57 -0.12 2.52; C16 -0.80 -1.25 3.39; H17 -0.46 -2.18 2.91; H18 -1.89 -1.35 3.60; H19 -0.29 -1.13 4.36; Mo(s) 0.90 -0.92 -1.76; Mo(s) -0.49 1.89 -1.19; Si(s) 1.94 1.35 -0.49; Si(s) -1.18 -2.07 -0.39; Si(s) 2.74 -0.97 -0.06; Si(s) -2.56 0.49 -0.01"}}, "notes": ["Another path has a saddle in rev-vdW-DF2, at +0.76 eV from this top."], "run_times": ["a search for a fragment's poses with the learned potential PET-MAD (79 atoms): 819 s on 16 vCPUs (AMD EPYC).", "a search for a step's saddles with the learned potential PET-MAD (79 atoms): 887 s on 16 vCPUs (AMD EPYC).", "rev-vdW-DF2 search for a saddle and its ends in our DFT code, with the learned potential PET-MAD choosing the steps (79 atoms): 1,776 s on 16 vCPUs (AMD EPYC).", "rev-vdW-DF2 relaxation of a slab in our DFT code (60 atoms): 35 s on 16 vCPUs (Intel Xeon).", "rev-vdW-DF2 single point on a slab in our DFT code, with a search for lower electronic states, 3 runs (60 to 79 atoms): 21 to 414 s each on 16 vCPUs (AMD EPYC, Intel Xeon).", "r²SCAN+rVV10 single point on a slab in our DFT code, with a search for lower electronic states, 2 runs (60 to 79 atoms): 90 to 94 s each on 16 vCPUs (AMD EPYC, Intel Xeon).", "optB88-vdW single point on a slab in our DFT code, with a search for lower electronic states, 2 runs (60 to 79 atoms): 30 to 38 s each on 16 vCPUs (AMD EPYC, Intel Xeon).", "RPBE single point on a slab in our DFT code, with a search for lower electronic states, 2 runs (60 to 79 atoms): 24 to 33 s each on 16 vCPUs (AMD EPYC, Intel Xeon).", "searches for saddles and their ends with a learned potential, and not DFT (79 atoms): 32 s on one shared H100.", "rev-vdW-DF2 force constants of an adsorbate by finite differences in our DFT code, 4 runs (79 atoms): 413 to 1,141 s each on 16 vCPUs (AMD EPYC, Intel Xeon)."]}